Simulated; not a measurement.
{"formula": "YPoBr", "space_group": "Pmmn", "property": "electric field gradients and quadrupole couplings", "method": {"name": "r²SCAN+rVV10", "program": "dft", "known_error": "In our tests on 74 crystals, 83 quadrupole couplings of various elements lay typically 10% from the measured ones, and within 25% four times in five, though small ones can be far off."}, "notes": ["The gradients are for atoms at rest. Vzz is the tensor's principal value of largest size. A coupling is the size of eQVzz/h, for the isotope's tabulated quadrupole moment Q (Stone, IAEA, INDC(NDS)-0833, 2021).", "Spin–orbit coupling is left out, which can move the gradients at and beside Po. In our tests it moved some heavy elements' by next to nothing, and Bi's in Bi₂Se₃ by over half.", "We haven't compared a gradient at Po with measurement, so the known error doesn't cover it.", "The remaining notes are on the crystal's structure and ground state.", "Nearly all the compounds of Po from which the hull is built are copies of like elements' compounds, so a missing competing phase is likelier than usual.", "Without spin–orbit coupling, the gap in r²SCAN+rVV10 of a compound of Pb, Bi or Po can be far wider than the real one, as it is in PbTe and Bi₂Te₃.", "With spin–orbit coupling a gap in r²SCAN+rVV10 is usually too narrow, so it needn't be nearer the real one than the gap without."], "values": {"sites": {"Y": {"Vzz_1e21_V_per_m2": 3.1, "asymmetry": 0.44}, "Po": {"Vzz_1e21_V_per_m2": 8.28, "asymmetry": 0.46}, "Br": {"Vzz_1e21_V_per_m2": -10.3, "asymmetry": 0.43, "Vzz_axis": "along b", "isotope": "79Br", "quadrupole_coupling_size_MHz": 76.6, "highest_NQR_line_MHz": 39.4}}}, "structure": {"origin_choice": 2, "cell": {"a": 4.243, "b": 6.234, "c": 8.184}, "sites": [["Y", "2a", 0.25, 0.25, 0.1449], ["Po", "2b", 0.25, 0.75, 0.1416], ["Br", "2b", 0.25, 0.75, 0.6285]], "relaxed_in": "r²SCAN+rVV10", "starting_structure": "a guess, made by putting other elements into another crystal's structure, with its cell estimated from like compounds, by learned potentials and a fit to DFT's volumes"}, "ground_state": {"method": "r²SCAN+rVV10", "program": "dft", "energy_above_hull_meV_per_atom": 28, "magnetic_order": "none"}, "notes_on_the_results": {"notes": ["By Löwdin's projections, Br's p orbital along the axis of Vzz holds 1.86 electrons, and the two across it 1.77 each on average. These counts move charge from anions to cations, so they compare only between sites with like neighbours, and to about 0.03 electron. In our tests an imbalance of under 0.2 electron followed the gradient poorly."]}, "run_times": {"this_property": ["r²SCAN+rVV10 single point with electric field gradients (6 atoms, 200 k-points): 17 s on 4 vCPUs (Intel Xeon).", "r²SCAN+rVV10 single point (6 atoms, 200 k-points): 31 s on 4 vCPUs (Intel Xeon).", "Together these used 3.2 vCPU-minutes."]}}